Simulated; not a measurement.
{"material": "Er on InGaAs₂(001)", "family": "semiconductors under one contact", "design": {"semiconductor": "InGaAs2", "face": "(001)", "contact": "Er"}, "name": "Er on InGaAs₂(001)", "semiconductor": "InGaAs2", "semiconductor_face": "(001)", "contact": "Er", "contact_structure": "hcp", "contact_space_group": "P6_3/mmc", "spin": "none, so any magnetic order is left out", "terminating_element": null, "segregated_element": null, "method": "Periodic cells of alternating semiconductor and contact, each with two interfaces and its own orientation of the contact, which takes the strain. The learned potential PET-MAD chose each cell's endings and arrangement. Our DFT code then relaxed all but the semiconductor's middle in r²SCAN (PAW, 480 eV). A barrier joins r²SCAN's Fermi level to the bulk's HSE06 band edges through the electrostatic potential in that middle, with spin–orbit coupling in the valence edge. It and the interface energy are means of the cell's two interfaces. The interface energy is against the bulk semiconductor and the strained contact, whose strain energy is the learned potential's, at the chemical potentials given, which are in the middle of any range that is left free, and against the pure element for any added atoms. That with no reservoir has each cell at the potentials that favour it least, of those that the two crystals allow with the difference between the two mixed elements held as given. A relaxation has settled once its forces are under 0.12 eV/Å and the next step promises under 0.03 eV, or once they are under 0.35 eV/Å and two steps have gained under 0.03 eV.", "check_against_measurements": {"summary": "The calculated electron barriers were compared with 84 published values, for cleanly laid metals and a few silicides on 16 semiconductors, and their difference between two semiconductors under one contact was 0.42 eV off (root mean square), or 0.38 eV without two partly finished cases. Diamond, SiC, GaN and ZnO were then set aside, as their barriers had been 0.6 to 1.2 eV off in separate checks of changing the contact, and on the other eleven it was 0.30 eV off, against 0.58 eV for predicting none, with barriers that were 0.16 eV too low on average, and nearly 0.4 eV on ZnS, ZnTe and CdTe. The difference between two contacts on one III–V crystal was worse than predicting none, and so was that between two nitrides or other such compounds on Si or Ge. On Ge, counting a later comparison, six of the seven contacts that were calculated under 0.35 eV measure 0.49 to 0.60. The ordered alloys, InAs, GaSb, AlSb, AlP, BP, BAs, BeTe, CdSe, the polar faces of CdS, compound contacts on any of these but Si and Ge, hole barriers, interface energies and the effect of changing the face are unchecked.", "properties": {"electron barrier": {"bar": "missed, with an error in a change of 0.42 eV, against a bar of 0.40 and 1.50 for predicting no change, once two partly finished cases are counted", "least_change_taken_as_resolved": "0.45 eV"}}, "failed": {"a barrier's change between two contacts on one III–V crystal": "an error in a change of 0.22 eV, against a bar of 0.40 and 0.17 for predicting no change", "a barrier's change between two nitrides or other such compounds on Si or Ge": "an error in a change of 0.36 eV, against a bar of 0.40 and 0.26 for predicting no change"}}, "known_limit": "Where our DFT code holds a lanthanide's 4f shell in the core, it uses pslibrary's PAW files with an added f projector. That projector was set by agreement with VASP, so a repeat in VASP isn't wholly independent.", "notes": ["arsenic's chemical potential is against its layers as r²SCAN relaxed them, which lie much further apart than in grey arsenic", "the 4f electrons of Er are held in the core, as for a trivalent atom", "every interface is clean and at 0 K; the search lets the outer 3 to 4 Å of each crystal mix, which for a reactive metal can take up most or all of the contact, as that may be only 11 Å thick", "the search is short and can miss the lowest arrangement, and the barriers have no image lowering or band bending", "the k-mesh is shifted to leave out the zone's centre, so states at a band's very edge aren't sampled; a negative barrier means that the Fermi level lies in the band, and its size is rough", "VASP supplied the band edges' small steps from the k-mesh to the true extrema, and the spin–orbit shift", "the learned potential was given Y in place of Er", "the two mixed elements' chemical potentials differ as the energies of formation of InAs and GaAs do, or as nearly as the contact allows", "InGaAs₂ is an ordered crystal, which stands for the alloy with equal parts"], "caution": "Some of these results are doubtful; see the notes after them.", "electron_barrier_eV": -0.41, "hole_barrier_eV": 0.93, "hse06_band_gap_eV": 0.52, "interface_energy_J_per_m2": -3.1, "interface_energy_with_no_reservoir_J_per_m2": -2.84, "values_are": "means over the cells", "cells_without_a_result": 0, "barrier_standard_error_eV": 0.19, "barrier_standard_error_is": "from the difference between a cell's two interfaces", "chemical_potentials_against_the_elements_eV": {"In": -0.36, "Ga": -0.49, "As": -0.36, "Er": 0.0}, "cells": [{"contact_face": "(10-10)", "contact_strains_percent": [3.7, 0.8], "area_angstrom2": 103.5, "formula": "As56Er45Ga24In23", "electron_barrier_eV": -0.39, "hole_barrier_eV": 0.9, "interface_energy_J_per_m2": -3.1, "rough_electron_barriers_at_the_semiconductors_upper_and_lower_faces_from_the_field_in_its_middle_eV": [-0.75, -0.02], "depth_of_the_deepest_atom_whose_bonding_differs_from_the_bulks_angstrom": 5.8, "k_mesh": [4, 2, 1], "largest_force_eV_per_angstrom": 0.088, "relaxation_settled": true, "thickest_mixed_layer_angstrom": 7.3, "contact_atoms": 45, "contact_atoms_over_3.6_angstrom_from_the_semiconductors": 3, "structure_from_the_learned_potential": {"lattice_angstrom": [[4.154, 8.308, 0.0], [-8.308, 8.308, 0.0], [-1.462, -0.43, 38.257]], "species": ["Er", "Er", "Er", "Er", "As", "As", "Er", "Er", "Er", "Er", "As", "As", "As", "As", "Er", "In", "Er", "As", "Er", "As", "Er", "Er", "Er", "Er", "As", "As", "As", "As", "In", "Er", "In", "In", "In", "Ga", "Ga", "Ga", "Ga", "Ga", "Ga", "As", "As", "As", "As", "As", "As", "In", "In", "In", "In", "In", "In", "As", "As", "As", "As", "As", "As", "Ga", "Ga", "Ga", "Ga", "Ga", "Ga", "As", "As", "As", "As", "As", "As", "In", "In", "In", "In", "In", "In", "As", "As", "As", "As", "As", "As", "Ga", "Ga", "Ga", "Ga", "Ga", "Ga", "As", "As", "As", "As", "As", "As", "In", "In", "In", "In", "In", "In", "As", "As", "As", "As", "As", "Er", "As", "Er", "Er", "Er", "Ga", "Ga", "Ga", "Er", "Ga", "As", "Ga", "As", "As", "As", "Er", "Er", "Er", "Er", "Er", "Er", "Er", "As", "As", "As", "Er", "Er", "As", "Ga", "Er", "Er", "Er", "Er", "Er", "Er", "Er", "Er", "Er", "Er", "Er", "Er", "Er", "Er", "Er"], "cartesian_positions_angstrom": [[-0.476, 7.338, -15.556], [3.004, 8.864, -15.402], [-3.257, 12.174, -15.722], [-4.2, 6.103, -15.559], [-3.14, 8.901, -15.644], [-7.019, 7.047, -15.073], [-0.659, 3.738, -14.302], [-5.818, 9.716, -14.509], [0.094, 10.919, -14.676], [2.405, 5.673, -13.795], [-0.342, 6.401, -12.892], [-6.705, 11.643, -12.501], [2.04, 10.01, -12.721], [-2.212, 11.737, -13.142], [-2.532, 8.785, -12.897], [-2.927, 5.488, -12.782], [-6.108, 6.27, -12.372], [-4.71, 14.857, -11.396], [-7.933, 9.291, -11.478], [-5.046, 8.828, -11.616], [0.934, 7.901, -10.911], [-0.556, 4.29, -10.705], [-4.093, 11.806, -10.979], [-0.121, 11.478, -11.188], [-1.593, 9.185, -10.349], [-5.703, 5.128, -9.7], [0.234, 2.086, -8.784], [-0.336, 6.285, -8.782], [-3.938, 14.474, -8.846], [-3.236, 6.836, -9.773], [1.342, 10.896, -8.471], [-1.823, 10.672, -8.117], [-5.177, 9.63, -8.856], [-0.233, 13.422, -7.29], [-4.192, 7.716, -7.14], [-4.396, 12.175, -7.627], [0.059, 0.006, -7.342], [0.015, 4.249, -7.326], [0.2, 8.399, -7.404], [-2.228, 12.52, -5.995], [-6.234, 8.307, -5.881], [2.066, 4.13, -5.97], [2.171, 8.281, -5.913], [-2.175, 4.088, -6.082], [-2.005, 8.334, -6.02], [-2.077, 10.385, -4.323], [-2.077, 14.54, -4.323], [-6.231, 10.385, -4.323], [2.077, 6.231, -4.323], [2.077, 10.385, -4.323], [-2.077, 6.231, -4.323], [0.0, 10.385, -2.726], [-4.154, 6.231, -2.726], [-4.154, 10.385, -2.726], [-4.154, 14.54, -2.726], [0.0, 2.077, -2.726], [0.0, 6.231, -2.726], [0.0, 12.462, -1.363], [-4.154, 8.308, -1.363], [-4.154, 12.462, -1.363], [0.0, 0.0, -1.363], [0.0, 4.154, -1.363], [0.0, 8.308, -1.363], [-2.077, 12.462, 0.0], [-6.231, 8.308, 0.0], [2.077, 4.154, 0.0], [2.077, 8.308, 0.0], [-2.077, 4.154, 0.0], [-2.077, 8.308, 0.0], [-2.077, 10.385, 1.597], [-2.077, 14.54, 1.597], [-6.231, 10.385, 1.597], [2.077, 6.231, 1.597], [2.077, 10.385, 1.597], [-2.077, 6.231, 1.597], [0.0, 10.385, 3.195], [-4.154, 6.231, 3.195], [-4.154, 10.385, 3.195], [-4.154, 14.54, 3.195], [0.0, 2.077, 3.195], [0.0, 6.231, 3.195], [0.0, 12.462, 4.557], [-4.154, 8.308, 4.557], [-4.154, 12.462, 4.557], [0.0, 0.0, 4.557], [0.0, 4.154, 4.557], [0.0, 8.308, 4.557], [-2.074, 12.429, 6.008], [-6.216, 8.481, 5.912], [2.071, 4.152, 5.992], [2.056, 8.267, 5.917], [-2.072, 4.144, 5.972], [-2.072, 8.206, 5.909], [-6.182, 6.387, 7.353], [-2.019, 10.221, 7.483], [-2.075, 2.031, 7.492], [1.973, 6.222, 7.566], [-6.219, 10.476, 7.676], [-2.022, 6.184, 7.605], [-4.205, 14.746, 9.192], [0.015, 10.222, 9.268], [-0.067, 1.971, 9.286], [-4.039, 10.238, 9.346], [-4.12, 6.245, 9.339], [-2.304, 12.649, 9.689], [-0.016, 6.265, 9.494], [-6.214, 8.227, 10.276], [2.151, 8.329, 10.381], [-2.115, 8.156, 10.504], [-3.397, 4.042, 10.552], [-0.679, 4.03, 10.556], [-5.003, 13.845, 11.593], [-4.004, 11.025, 12.171], [-1.069, 11.908, 12.235], [-2.386, 14.195, 12.296], [0.907, 3.642, 12.533], [-6.445, 9.681, 12.659], [1.716, 9.128, 13.125], [-1.96, 6.765, 13.197], [0.884, 6.327, 13.365], [-2.205, 3.791, 13.32], [-4.111, 16.171, 13.703], [-1.063, 9.506, 13.855], [-4.57, 7.7, 13.695], [-2.408, 12.855, 14.88], [-6.308, 11.298, 15.132], [-3.588, 10.16, 15.097], [-5.32, 14.141, 15.293], [0.353, 11.515, 15.586], [1.661, 8.871, 16.142], [-1.968, 6.878, 16.219], [0.289, 1.465, 16.921], [-4.93, 5.598, 17.183], [-4.818, 8.606, 17.275], [1.099, 5.637, 17.446], [-1.466, 10.405, 17.377], [-3.721, 15.161, 17.383], [-1.825, 3.697, 17.599], [-6.079, 11.208, 19.071], [-0.173, 7.875, 19.607], [-2.564, 12.834, 19.572], [-1.048, 1.12, 19.59], [-3.396, 6.225, 19.601], [-3.04, 9.564, 20.388], [2.805, 6.146, 20.509], [0.352, 11.238, 20.7], [-6.424, 7.986, 20.433], [-0.255, 4.319, 20.943]]}, "structure_relaxed_in_r2scan": {"lattice_angstrom": [[4.154, 8.308, 0.0], [-8.308, 8.308, 0.0], [-1.306, -0.402, 37.579]], "species": ["Er", "Er", "Er", "Er", "As", "As", "Er", "Er", "Er", "Er", "As", "As", "As", "As", "Er", "In", "Er", "As", "Er", "As", "Er", "Er", "Er", "Er", "As", "As", "As", "As", "In", "Er", "In", "In", "In", "Ga", "Ga", "Ga", "Ga", "Ga", "Ga", "As", "As", "As", "As", "As", "As", "In", "In", "In", "In", "In", "In", "As", "As", "As", "As", "As", "As", "Ga", "Ga", "Ga", "Ga", "Ga", "Ga", "As", "As", "As", "As", "As", "As", "In", "In", "In", "In", "In", "In", "As", "As", "As", "As", "As", "As", "Ga", "Ga", "Ga", "Ga", "Ga", "Ga", "As", "As", "As", "As", "As", "As", "In", "In", "In", "In", "In", "In", "As", "As", "As", "As", "As", "Er", "As", "Er", "Er", "Er", "Ga", "Ga", "Ga", "Er", "Ga", "As", "Ga", "As", "As", "As", "Er", "Er", "Er", "Er", "Er", "Er", "Er", "As", "As", "As", "Er", "Er", "As", "Ga", "Er", "Er", "Er", "Er", "Er", "Er", "Er", "Er", "Er", "Er", "Er", "Er", "Er", "Er", "Er"], "cartesian_positions_angstrom": [[-0.397, 7.399, -15.308], [3.051, 8.841, -15.026], [-3.342, 12.391, -15.543], [-4.188, 5.867, -15.35], [-3.081, 8.525, -15.581], [-6.871, 7.048, -15.103], [-0.722, 3.762, -14.235], [-5.902, 9.811, -14.37], [0.13, 10.824, -14.418], [2.222, 5.59, -13.838], [-0.486, 6.336, -12.769], [-6.794, 11.68, -12.368], [2.056, 10.216, -12.364], [-2.284, 11.643, -13.087], [-2.626, 8.734, -12.817], [-3.056, 5.402, -12.567], [-6.201, 6.267, -12.41], [-4.798, 14.951, -11.557], [-7.909, 9.324, -11.348], [-5.087, 8.796, -11.606], [0.897, 7.885, -10.972], [-0.732, 4.237, -10.646], [-4.222, 11.992, -10.978], [-0.369, 11.498, -10.955], [-1.59, 9.049, -10.34], [-5.938, 5.254, -9.8], [0.143, 2.132, -8.707], [-0.329, 6.247, -8.761], [-4.129, 14.598, -8.912], [-3.315, 6.794, -9.749], [1.284, 10.772, -8.431], [-1.934, 10.58, -8.105], [-5.289, 9.762, -8.901], [-0.208, 13.296, -7.468], [-4.248, 7.802, -7.213], [-4.344, 12.249, -7.613], [-0.012, 0.054, -7.3], [0.011, 4.255, -7.265], [0.144, 8.35, -7.414], [-2.213, 12.55, -6.001], [-6.265, 8.306, -5.878], [2.089, 4.138, -5.956], [2.11, 8.278, -5.884], [-2.135, 4.108, -5.999], [-2.051, 8.326, -6.006], [-2.077, 10.385, -4.323], [-2.077, 14.54, -4.323], [-6.231, 10.385, -4.323], [2.077, 6.231, -4.323], [2.077, 10.385, -4.323], [-2.077, 6.231, -4.323], [0.0, 10.385, -2.726], [-4.154, 6.231, -2.726], [-4.154, 10.385, -2.726], [-4.154, 14.54, -2.726], [0.0, 2.077, -2.726], [0.0, 6.231, -2.726], [0.0, 12.462, -1.363], [-4.154, 8.308, -1.363], [-4.154, 12.462, -1.363], [0.0, 0.0, -1.363], [0.0, 4.154, -1.363], [0.0, 8.308, -1.363], [-2.077, 12.462, 0.0], [-6.231, 8.308, 0.0], [2.077, 4.154, 0.0], [2.077, 8.308, 0.0], [-2.077, 4.154, 0.0], [-2.077, 8.308, 0.0], [-2.077, 10.385, 1.597], [-2.077, 14.54, 1.597], [-6.231, 10.385, 1.597], [2.077, 6.231, 1.597], [2.077, 10.385, 1.597], [-2.077, 6.231, 1.597], [0.0, 10.385, 3.195], [-4.154, 6.231, 3.195], [-4.154, 10.385, 3.195], [-4.154, 14.54, 3.195], [0.0, 2.077, 3.195], [0.0, 6.231, 3.195], [0.0, 12.462, 4.557], [-4.154, 8.308, 4.557], [-4.154, 12.462, 4.557], [0.0, 0.0, 4.557], [0.0, 4.154, 4.557], [0.0, 8.308, 4.557], [-2.078, 12.428, 5.96], [-6.219, 8.47, 5.881], [2.074, 4.153, 5.981], [2.063, 8.273, 5.901], [-2.077, 4.141, 5.956], [-2.073, 8.237, 5.898], [-6.248, 6.369, 7.331], [-2.0, 10.252, 7.509], [-2.084, 2.027, 7.508], [2.004, 6.231, 7.572], [-6.224, 10.452, 7.674], [-2.072, 6.2, 7.581], [-4.212, 14.85, 9.249], [0.037, 10.238, 9.304], [-0.078, 1.968, 9.27], [-4.032, 10.221, 9.313], [-4.152, 6.211, 9.327], [-2.414, 12.744, 9.695], [-0.051, 6.329, 9.392], [-6.133, 8.171, 10.298], [2.122, 8.341, 10.37], [-2.22, 8.127, 10.503], [-3.395, 4.052, 10.578], [-0.621, 4.096, 10.48], [-5.042, 13.792, 11.576], [-3.978, 11.015, 12.084], [-1.166, 12.02, 12.18], [-2.296, 14.384, 12.273], [1.07, 3.791, 12.369], [-6.457, 9.77, 12.548], [1.741, 9.149, 13.035], [-1.935, 6.806, 13.075], [0.863, 6.391, 13.425], [-1.999, 3.798, 13.293], [-4.062, 16.307, 13.733], [-1.061, 9.582, 13.691], [-4.526, 7.843, 13.591], [-2.501, 12.953, 14.776], [-6.264, 11.357, 14.976], [-3.57, 10.273, 14.911], [-5.276, 14.164, 15.163], [0.312, 11.608, 15.357], [1.564, 8.873, 16.029], [-1.881, 6.942, 16.018], [0.204, 1.452, 16.474], [-4.923, 5.602, 17.007], [-4.81, 8.611, 17.052], [1.02, 5.687, 17.224], [-1.455, 10.38, 17.1], [-3.722, 15.298, 17.177], [-1.772, 3.725, 17.25], [-6.1, 11.195, 18.832], [-0.157, 8.017, 19.339], [-2.657, 12.819, 19.182], [-1.042, 1.203, 19.324], [-3.396, 6.389, 19.372], [-3.046, 9.66, 20.025], [2.681, 6.268, 20.06], [0.333, 11.327, 20.234], [-6.484, 7.86, 20.118], [-0.339, 4.438, 20.426]]}}, {"contact_face": "(0001)", "contact_strains_percent": [-1.6, -5.3], "area_angstrom2": 51.8, "formula": "As27Er25Ga11In11", "electron_barrier_eV": -0.43, "hole_barrier_eV": 0.95, "interface_energy_J_per_m2": -3.1, "rough_electron_barriers_at_the_semiconductors_upper_and_lower_faces_from_the_field_in_its_middle_eV": [-0.54, -0.33], "k_mesh": [6, 4, 1], "largest_force_eV_per_angstrom": 0.097, "relaxation_settled": true, "thickest_mixed_layer_angstrom": 3.5, "contact_atoms": 25, "contact_atoms_over_3.6_angstrom_from_the_semiconductors": 5, "structure_from_the_learned_potential": {"lattice_angstrom": [[4.154, 4.154, 0.0], [-8.308, 4.154, 0.0], [2.255, 0.456, 37.095]], "species": ["Er", "Er", "Er", "Er", "Er", "As", "As", "As", "Er", "Er", "Er", "In", "Er", "As", "Er", "As", "As", "In", "Ga", "Ga", "Ga", "As", "As", "As", "In", "In", "In", "As", "As", "As", "Ga", "Ga", "Ga", "As", "As", "As", "In", "In", "In", "As", "As", "As", "Ga", "Ga", "Ga", "As", "As", "As", "In", "In", "In", "As", "As", "As", "Er", "Er", "Ga", "Ga", "Er", "Er", "Er", "As", "As", "As", "Er", "Er", "Er", "Er", "Er", "Er", "Er", "Er", "Er", "Er"], "cartesian_positions_angstrom": [[-3.094, 7.174, -15.861], [-1.527, 1.366, -15.264], [1.883, 2.185, -15.378], [-3.974, 3.886, -15.35], [-0.614, 4.582, -15.22], [-6.166, 4.17, -13.462], [1.936, 4.199, -12.775], [-2.064, 3.993, -12.737], [-4.125, 6.274, -12.72], [0.208, 1.931, -12.043], [-4.306, 2.149, -12.103], [-6.907, 3.368, -10.311], [2.161, 4.088, -9.806], [-5.384, 5.4, -10.444], [-2.317, 4.244, -9.826], [-0.166, 2.32, -9.047], [0.011, 6.066, -9.065], [-4.243, 6.203, -8.256], [-4.111, 3.818, -7.282], [0.012, 0.369, -7.374], [-0.022, 4.185, -7.342], [-6.232, 4.163, -5.992], [2.071, 4.202, -5.974], [-2.053, 4.108, -5.922], [-2.077, 6.231, -4.323], [2.077, 2.077, -4.323], [-2.077, 2.077, -4.323], [0.0, 6.231, -2.726], [-4.154, 6.231, -2.726], [0.0, 2.077, -2.726], [-4.154, 4.154, -1.363], [0.0, 0.0, -1.363], [0.0, 4.154, -1.363], [-6.231, 4.154, 0.0], [2.077, 4.154, 0.0], [-2.077, 4.154, 0.0], [-2.077, 6.231, 1.597], [2.077, 2.077, 1.597], [-2.077, 2.077, 1.597], [0.0, 6.231, 3.195], [-4.154, 6.231, 3.195], [0.0, 2.077, 3.195], [-4.154, 4.154, 4.557], [0.0, 0.0, 4.557], [0.0, 4.154, 4.557], [-6.232, 4.102, 5.967], [2.075, 4.186, 5.98], [-2.078, 4.148, 5.948], [2.03, 2.059, 7.48], [-2.186, 6.158, 7.573], [-2.007, 2.144, 7.576], [-0.014, 6.209, 9.199], [0.073, 1.994, 9.401], [-4.294, 6.29, 9.393], [2.017, 4.185, 10.23], [-6.29, 4.08, 10.241], [-3.348, 4.095, 10.486], [-0.988, 4.24, 10.689], [0.011, 2.143, 12.498], [-4.16, 6.134, 12.497], [0.044, 6.268, 12.612], [2.125, 4.149, 13.111], [-6.362, 4.116, 13.159], [-1.935, 4.229, 13.551], [-0.453, 0.367, 15.565], [0.292, 3.895, 15.586], [-2.141, 6.337, 15.57], [-5.61, 5.514, 15.661], [-2.922, 2.975, 15.887], [-6.958, 4.098, 18.604], [-3.589, 4.953, 18.593], [-1.123, 2.369, 18.771], [2.186, 3.238, 18.704], [-0.268, 5.651, 18.647]]}, "structure_relaxed_in_r2scan": {"lattice_angstrom": [[4.154, 4.154, 0.0], [-8.308, 4.154, 0.0], [2.347, 0.531, 36.63]], "species": ["Er", "Er", "Er", "Er", "Er", "As", "As", "As", "Er", "Er", "Er", "In", "Er", "As", "Er", "As", "As", "In", "Ga", "Ga", "Ga", "As", "As", "As", "In", "In", "In", "As", "As", "As", "Ga", "Ga", "Ga", "As", "As", "As", "In", "In", "In", "As", "As", "As", "Ga", "Ga", "Ga", "As", "As", "As", "In", "In", "In", "As", "As", "As", "Er", "Er", "Ga", "Ga", "Er", "Er", "Er", "As", "As", "As", "Er", "Er", "Er", "Er", "Er", "Er", "Er", "Er", "Er", "Er"], "cartesian_positions_angstrom": [[-3.114, 7.152, -15.674], [-1.546, 1.329, -15.211], [1.888, 2.193, -15.267], [-3.998, 3.89, -15.195], [-0.668, 4.562, -15.118], [-6.239, 4.191, -13.322], [1.835, 4.204, -12.773], [-2.137, 3.967, -12.68], [-4.169, 6.277, -12.612], [0.156, 1.942, -11.982], [-4.39, 2.13, -12.033], [-7.042, 3.42, -10.305], [2.188, 4.062, -9.833], [-5.385, 5.41, -10.345], [-2.397, 4.301, -9.829], [-0.264, 2.382, -9.145], [0.022, 6.023, -9.12], [-4.306, 6.201, -8.096], [-4.063, 3.743, -7.265], [0.031, 0.423, -7.403], [0.018, 4.182, -7.403], [-6.205, 4.166, -5.997], [2.098, 4.194, -5.978], [-1.992, 4.116, -5.922], [-2.077, 6.231, -4.323], [2.077, 2.077, -4.323], [-2.077, 2.077, -4.323], [0.0, 6.231, -2.726], [-4.154, 6.231, -2.726], [0.0, 2.077, -2.726], [-4.154, 4.154, -1.363], [0.0, 0.0, -1.363], [0.0, 4.154, -1.363], [-6.231, 4.154, 0.0], [2.077, 4.154, 0.0], [-2.077, 4.154, 0.0], [-2.077, 6.231, 1.597], [2.077, 2.077, 1.597], [-2.077, 2.077, 1.597], [0.0, 6.231, 3.195], [-4.154, 6.231, 3.195], [0.0, 2.077, 3.195], [-4.154, 4.154, 4.557], [0.0, 0.0, 4.557], [0.0, 4.154, 4.557], [-6.227, 4.116, 5.941], [2.07, 4.184, 5.962], [-2.08, 4.157, 5.946], [2.056, 2.058, 7.536], [-2.201, 6.18, 7.614], [-1.997, 2.14, 7.623], [-0.029, 6.201, 9.306], [0.065, 1.916, 9.518], [-4.274, 6.345, 9.534], [2.018, 4.152, 10.234], [-6.246, 4.112, 10.236], [-3.302, 4.131, 10.48], [-0.954, 4.136, 10.584], [0.002, 2.152, 12.499], [-4.159, 6.114, 12.469], [0.045, 6.23, 12.462], [2.125, 4.125, 13.083], [-6.381, 4.094, 13.108], [-1.916, 4.238, 13.451], [-0.474, 0.401, 15.52], [0.281, 3.914, 15.523], [-2.177, 6.345, 15.478], [-5.646, 5.557, 15.534], [-2.956, 3.03, 15.736], [-6.913, 4.144, 18.384], [-3.576, 5.004, 18.374], [-1.124, 2.38, 18.565], [2.197, 3.257, 18.497], [-0.269, 5.692, 18.429]]}}], "notes_on_the_results": {"notes": ["in cells 1 and 2 the two interfaces together are rich in the semiconductor's anions, as the search could choose among a face's endings and add atoms; a real contact with fewer to draw on could have another barrier", "at electron barriers under 0.17 eV the Fermi level is inside r²SCAN's own conduction band, whose electrons may hold the barrier up", "in all of its cells the two crystals have mixed, so the interface isn't abrupt: the barrier there is that of the mixed layer found, and not of the contact's own crystal and face, and the interface energy includes the heat of that reaction, as far as this thin cell and short search let it go", "the search could add or remove atoms at the chemical potentials given, as if from a reservoir, and the interface energy includes what that gained; had the two crystals been their only source, with pure elements left over or the alloy's proportions shifted, the same cells would give −2.84 J/m², or less if those elements reacted in turn", "the learned potential has this contact's own cell up to 4% from r²SCAN's, so its choice of cells, and the strain energy that the interface energy rests on, are less sure", "along (001) this ordered alloy is a stack of pure planes, and the search tried only three of each face's four endings, so which parent compound's layer meets the contact, and a surplus of up to a plane, may come from that limit or from only a slight preference", "the calculated gap is 0.2 to 0.4 eV narrower than the measured one"]}, "run_times": ["structure search with the learned potential PET-MAD, 2 runs (74 to 148 atoms): 499 to 725 s each on 16 vCPUs (AMD EPYC).", "r²SCAN relaxation in our DFT code, 2 runs (74 to 148 atoms): 89 to 520 s each on 16 vCPUs (AMD EPYC).", "r²SCAN single point in our DFT code (148 atoms): 329 s on 60 vCPUs (AMD EPYC).", "r²SCAN single point in our DFT code (74 atoms): 115 s on 16 vCPUs (AMD EPYC)."]}